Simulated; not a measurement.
{"formula": "Mg2Si", "space_group": "Fm-3m", "property": "the optical frequencies, with the atoms that move in each", "method": {"name": "lattice dynamics at Γ, starting from the crystal as relaxed in PBEsol", "program": "our DFT code", "run_in": "PBEsol", "as_run": ["Our DFT code calculated the vibrations at Γ by perturbation theory in PBEsol, for the relaxed crystal."], "in_general": "The harmonic frequencies at the zone centre of the primitive cell are calculated in the ground state's own method and magnetic order, for a metal or an insulator. They leave out the longitudinal shift, anharmonicity and the rest of the zone, so they can't show that a crystal is stable. Against 15 or more crystals' measurements, r²SCAN's and HSE06's highest frequency was typically 2 or 3% off, more if soft. Our DFT code gives the force constants, or VASP the forces on displaced atoms, from which our own scripts take them. The scripts impose the crystal's symmetry and the acoustic sum rule, and find the modes."}, "notes": ["Our DFT code calculated the vibrations at Γ by perturbation theory in PBEsol, for the relaxed crystal."], "structure": {"cell": {"a": 6.324}, "sites": [["Mg", "8c", 0.25, 0.25, 0.25], ["Si", "4a", 0, 0, 0]], "relaxed_in": "PBEsol", "starting_structure": "a measured one from the Crystallography Open Database"}, "values": {"lowest_optical_vibration_at_Γ_in_cm⁻¹": 260, "highest_vibration_at_Γ_without_the_longitudinal_shift_in_cm⁻¹": 280}, "notes_on_the_results": {"notes": ["Optical vibrations at Γ in cm⁻¹, each with the element that has the largest share of its kinetic energy: 260 (×3, 100% Mg), 280 (×3, 63% Si). In a polar crystal these are the transverse frequencies.", "Each element's frequency in cm⁻¹, if one of its atoms moved in every primitive cell, all in step, with the other atoms held, as a root mean square over sites and directions: Mg 220 and Si 223. The root mean square of all the frequencies at Γ, with the three acoustic ones as zero, is 221 cm⁻¹."]}, "run_times": {"this_calculation": ["Our DFT code, PBEsol DFPT Γ-point phonons with their ground state (3 atoms, 6×6×6 k-mesh): 2 s on 4 vCPUs (Intel Xeon)."]}}